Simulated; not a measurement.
{"formula": "Sr5Bi2O2", "space_group": "P4/mmm", "property": "surface energy and band edges", "of": {"face": "(1 0 2)", "terminations": ["Sr, with Sr at 0.21 Å and Sr at 1.57 Å beneath it as cut", "Sr, with Sr at 1.36 Å and Bi2O2 at 1.57 Å beneath it as cut"]}, "method": {"name": "r²SCAN+rVV10 on a slab", "program": "dft"}, "notes": ["The cut breaks 13.9 Sr–Bi (3.36 to 3.77 Å) and 4.2 Sr–O (2.41 to 2.56 Å) bonds per nm², for the two new faces together.", "The slab's two sides differ, so its energy and stress are their means, and any pair of numbers is in the order of the terminations.", "The slab is bare and stoichiometric. A learned potential (PET-OMat) chose its cut.", "The values leave out spin–orbit coupling.", "The remaining notes are on the crystal's structure and ground state.", "The ground state's two gaps alone don't show whether spin–orbit coupling has inverted the bands.", "Without spin–orbit coupling, the gap in r²SCAN+rVV10 of a compound of Pb, Bi or Po can be far wider than the real one, as it is in PbTe and Bi₂Te₃.", "With spin–orbit coupling a gap in r²SCAN+rVV10 is usually too narrow, unless the bands are inverted, so it needn't be nearer the real one than the gap without."], "caution": "Some of these results are doubtful; see the notes after them.", "values": {"mean_surface_energy_J_per_m2": null, "ionisation_energy_eV": null, "electron_affinity_eV": null}, "structure": {"cell": {"a": 5.063, "c": 10.015}, "sites": [["Sr", "1a", 0, 0, 0], ["Sr", "4i", 0, 0.5, 0.2794], ["Bi", "1c", 0.5, 0.5, 0], ["Bi", "1d", 0.5, 0.5, 0.5], ["O", "2g", 0, 0, 0.2404]], "relaxed_in": "r²SCAN+rVV10", "starting_structure": "a calculated one from the Alexandria database", "slab": {"atoms": 45, "thickness_A": 17.8, "surface_cell": {"a": 5.06, "b": 14.24, "gamma": 90.0}}}, "ground_state": {"method": "r²SCAN+rVV10", "program": "dft", "energy_above_hull_meV_per_atom": 61, "magnetic_order": "none"}, "notes_on_the_results": {"notes": ["As cut, the slab has an electric field inside, from a polar cut or from charge that passes between its sides, and it wasn't relaxed. Another termination of this face needn't have one. Such a field tilts a slab's levels, and makes its energy depend on its thickness. So its figures are unreliable, and none is given as a value."], "on_the_method": {"known_error": "None applies, since it gives no value."}}, "run_times": {"this_property": ["The learned potential PET-OMat, first guess at the structure, which DFT may not use (9 atoms): 9 s on 4 vCPUs (AMD EPYC).", "The learned potential PET-OMat, screening and relaxations of candidate slabs, 4 runs (at most 128 atoms): from 37 s (1 face) to 6.3 min (12 faces) on 16 vCPUs (AMD EPYC), summing to 8.3 min.", "r²SCAN+rVV10 single point, 14 runs: from 11 s (9 atoms, 836 k-points) to 2.0 min (45 atoms, 44 k-points, cell with vacuum) on 16 vCPUs, summing to 10 min.", "r²SCAN+rVV10 single point, 3 runs: from 13 s (9 atoms, 126 k-points) to 28 s (18 atoms, 4×4×4 k-mesh) on 4 vCPUs, summing to 54 s.", "r²SCAN+rVV10 single point, 6 runs: from 14 s (9 atoms, 120 k-points) to 2.8 min (54 atoms, 6 k-points, cell with vacuum) on 4 vCPUs, summing to 6.6 min.", "r²SCAN+rVV10 single point (18 atoms, 72 k-points): 11 s on 16 vCPUs (AMD EPYC).", "r²SCAN+rVV10 relaxation in a fixed cell, 2 runs (54 atoms, 6 k-points, cell with vacuum): 46 s (5 steps) and 66 s (6 steps) on 16 vCPUs (AMD EPYC).", "r²SCAN+rVV10 relaxation in a fixed cell, 4 runs (cell with vacuum): from 37 s (36 atoms, 16 k-points, 4 steps) to 1.9 min (90 atoms, 6 k-points, 7 steps) on 16 vCPUs (AMD EPYC), summing to 5.0 min.", "r²SCAN+rVV10 single point with band energies, 3 runs (cell with vacuum): from 45 s (54 atoms, 16 k-points, bands at 10 k-points) to 2.8 min (90 atoms, 6 k-points, bands at 12 k-points) on 16 vCPUs (AMD EPYC), summing to 6.2 min.", "r²SCAN+rVV10 single point with band energies (9 atoms, 64 k-points, bands at 1 k-point): 9 s on 4 vCPUs (AMD EPYC).", "HSE06 single point (9 atoms, 64 k-points): 14 s on 16 vCPUs (AMD EPYC).", "HSE06 single point, 3 runs (cell with vacuum): from 1.7 min (36 atoms, 9 k-points) to 3.4 min (54 atoms, 4 k-points) on 16 vCPUs (AMD EPYC), summing to 6.9 min.", "Together these used 11 vCPU-hours.", "These runs were for 6 cuts of its faces together."]}}